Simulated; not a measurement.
{"material": "amorphous SiO₂/largely crystalline HfO₂ with an oxide layer of 75% Po and 25% Ga", "family": "dipole layers between amorphous silica and largely crystalline hafnia", "design": {"dopant": "Po", "codopant": "Ga", "share": 25}, "added_cations_1e14_per_cm2": {"Ga": 1.81, "Po": 5.44}, "method": "Learned potentials made this structure. NEP89 quenched the two films, and PET-MAD relaxed them, and then, with every mass set to 25 u, melted the middle of the stack at 5000 K, held it at 3200 K for 4.5 ps, cooled it to 1400 K in 9 ps and then to 100 K, and relaxed it. r²SCAN at 500 eV (PAW, Γ point, dipole correction) then relaxed it for up to 12 steps, towards 0.12 eV/Å. Atoms tagged 0 stayed where the potentials put them, and those tagged 2 moved as one body. The undoped stacks' and crystalline oxides' values were calculated beforehand in the DFT code, with the same PAW files. A threshold shift is the vacuum step of a blank, which is the same stack with a layer of HfO₂, less this stack's.", "check_against_measurements": "This method missed its check: for six elements, differences between mean shifts were 0.32 V off, where 0.25 was allowed and predicting no change gives 0.44. That supports a large change's direction, and not its size. The other quantities are unchecked. No measured shift was compared for Ga. No measured shift was compared for Po.", "limits": "There is no silicon channel, gate metal or fixed charge, and the layer was put at the interface by hand. The potentials have no explicit long-range electrostatics. PET-MAD's energies favour large dipoles more than r²SCAN's do, so it probably exaggerates differences between layers. The slab's free faces can set its gap. The melt's height is fixed by an assumed volume for each oxide, which the added thickness mostly repeats.", "note": "This is one small glass. Its step scatters from glass to glass by 0.6 to 1.2 V, depending on the layer, so only the mean of many is a prediction. A state's shares are as the DFT code divides it among the atoms, and another division would give other shares.", "zero_of_the_shifts": "The blank only adds HfO₂ to HfO₂, which should shift nothing, yet its vacuum step lies 0.26 ± 0.05 V from that of the stack with no layer, for an unknown cause. So the zero of these shifts is unsure by about that much, and those from the blank were mostly more negative than the measured ones.", "threshold_shift_of_all_cells_V": {"mean": -0.705, "standard_error": 0.066, "cells": 123, "mean_from_the_stack_with_no_layer": -0.446}, "r2SCAN": {"vacuum_step_hafnia_less_silica_eV": -1.387, "slab_gap_eV": 2.709, "highest_filled_state_shares": {"O": 0.95, "Si": 0.05, "Hf": 0.0, "Po": 0.0, "Ga": 0.0}, "lowest_empty_state_shares": {"O": 0.46, "Si": 0.02, "Hf": 0.01, "Po": 0.49, "Ga": 0.02}, "threshold_shift_V": -0.041, "largest_force_left_eV_per_angstrom": 1.508, "dopants": {"Ga": {"effective_coordination_number": 4.53, "oxygen_bond_angstrom": 1.911, "share_of_its_oxygens_on_Si": 0.29, "share_of_its_oxygens_on_Hf": 0.43}, "Po": {"effective_coordination_number": 3.84, "oxygen_bond_angstrom": 2.09, "share_of_its_oxygens_on_Si": 0.38, "share_of_its_oxygens_on_Hf": 0.43}}, "Si_O_Si_bridges": 42, "oxygens_on_one_Si": 13, "O_O_bonds": 0}, "structure_from_the_learned_potentials": {"cell_angstrom": [10.5, 10.5, 29.0], "elements": "O Si Si Si O O O Si O O O Si Si O Si O Si Si Si O Si O O Si O O O Si Si O O O O O Si O O Si O O Si O O O O Si O O Si O O O O Si O Si O O O Si Si O O Si O O O O O O O O O O O O O O O Hf O O O Hf O O O Hf O O Hf O Hf O O O O Hf O O O Hf O O Hf O O Hf Hf Hf O O O Hf O Hf O O O O O Hf Hf Hf Hf O O O Hf Hf O O Hf O O O Hf Hf Hf O Hf O O O O O O Po Po O O Ga O O Ga Po O O O Po O O Po O Po O O", "tags": "00111100000110111001000110100110001110100111110011010100111110001101111012212111111212121221211121122221122121122121221212122111122212221121222111111111111111111111111", "positions_angstrom": [[3.377, 3.662, 5.789], [4.443, 4.417, 6.773], [7.272, 6.558, 9.075], [10.097, 10.067, 15.625], [7.51, 5.07, 10.005], [2.836, 4.876, 13.138], [4.053, 10.207, 8.237], [3.452, 9.07, 7.234], [10.32, 10.194, 5.602], [0.429, 7.787, 6.886], [9.6, 4.135, 7.1], [6.132, 10.129, 12.008], [4.962, 0.392, 9.4], [0.727, 4.237, 5.145], [5.353, 6.097, 14.738], [2.525, 0.551, 11.727], [9.786, 7.508, 10.313], [1.226, 7.245, 8.234], [0.24, 4.218, 8.219], [5.319, 5.671, 13.168], [5.361, 7.169, 6.717], [0.87, 9.965, 8.057], [9.397, 2.346, 5.112], [7.585, 7.696, 11.846], [0.629, 1.234, 9.988], [4.699, 8.564, 6.33], [7.414, 0.407, 11.383], [9.644, 3.925, 5.513], [10.428, 0.563, 8.732], [1.296, 5.331, 16.07], [9.017, 0.019, 9.313], [4.219, 6.012, 6.65], [7.773, 5.666, 7.744], [6.551, 6.678, 5.725], [1.656, 1.748, 11.136], [4.638, 1.944, 9.802], [10.029, 3.879, 9.605], [0.819, 9.331, 6.557], [3.858, 6.549, 15.215], [2.749, 7.837, 8.072], [1.814, 3.294, 5.992], [8.786, 7.307, 9.091], [10.174, 6.183, 11.207], [5.672, 0.456, 13.321], [5.684, 4.758, 15.678], [3.99, 5.532, 12.19], [6.019, 4.172, 6.38], [0.948, 5.666, 8.33], [7.743, 0.841, 9.843], [6.503, 0.453, 8.888], [9.992, 1.498, 7.479], [9.014, 8.443, 11.414], [1.41, 1.772, 5.581], [3.887, 3.402, 9.813], [2.364, 9.515, 6.106], [7.235, 5.285, 6.235], [3.566, 7.054, 11.745], [2.416, 2.995, 10.386], [0.721, 7.915, 9.669], [8.546, 3.907, 10.288], [9.4, 5.552, 12.481], [4.112, 3.984, 8.297], [5.928, 7.349, 8.245], [10.37, 1.303, 5.898], [6.754, 7.287, 10.546], [7.966, 2.431, 9.981], [1.483, 3.366, 7.59], [6.635, 8.74, 12.646], [5.008, 10.034, 10.824], [8.909, 4.042, 11.94], [4.372, 4.528, 10.934], [8.346, 4.826, 5.118], [7.106, 6.664, 18.126], [3.296, 5.291, 22.071], [10.295, 0.04, 22.068], [8.499, 1.396, 20.171], [6.795, 7.818, 21.881], [5.012, 1.444, 20.19], [8.62, 5.531, 16.325], [3.231, 8.066, 19.735], [5.031, 6.682, 20.112], [3.193, 4.148, 18.12], [0.767, 2.419, 12.381], [10.296, 3.817, 23.457], [3.037, 9.362, 18.134], [8.544, 2.523, 23.828], [6.973, 3.927, 18.054], [1.546, 1.154, 22.35], [3.455, 9.55, 13.889], [5.045, 7.776, 23.836], [3.296, 3.816, 23.453], [8.485, 9.21, 20.017], [5.047, 1.153, 22.351], [10.27, 4.14, 18.12], [1.551, 6.656, 20.173], [10.282, 9.403, 18.303], [3.294, 2.565, 21.867], [8.61, 0.146, 18.396], [9.638, 3.061, 14.972], [1.549, 4.964, 23.887], [3.296, 0.038, 22.065], [8.546, 6.409, 22.368], [1.545, 2.523, 23.821], [8.519, 3.901, 20.032], [1.448, 5.373, 18.413], [8.546, 10.22, 23.884], [10.296, 5.293, 22.075], [6.894, 8.059, 19.65], [10.295, 9.073, 23.463], [1.432, 0.116, 18.563], [9.465, 8.547, 15.578], [5.046, 2.522, 23.823], [10.288, 2.568, 21.87], [8.641, 5.317, 18.596], [5.046, 4.962, 23.886], [10.28, 8.053, 19.799], [10.287, 7.82, 21.882], [8.543, 7.777, 23.843], [1.572, 1.418, 20.23], [6.794, 2.566, 21.868], [6.413, 7.237, 15.163], [8.545, 1.156, 22.353], [6.787, 2.62, 19.741], [5.048, 6.405, 22.364], [6.797, 3.815, 23.456], [1.532, 9.213, 20.097], [5.144, 9.177, 19.514], [1.643, 7.648, 13.983], [4.877, 0.167, 18.135], [3.296, 9.072, 23.46], [6.798, 5.292, 22.073], [1.547, 10.218, 23.882], [10.292, 2.811, 19.762], [5.045, 10.218, 23.882], [1.543, 7.777, 23.835], [8.548, 4.964, 23.888], [7.902, 7.606, 16.364], [3.258, 2.739, 19.735], [6.796, 9.071, 23.462], [5.059, 3.926, 19.85], [1.546, 6.406, 22.365], [6.797, 0.038, 22.068], [3.293, 7.816, 21.879], [8.542, 6.645, 20.237], [1.528, 3.95, 19.924], [10.333, 1.429, 18.352], [8.981, 0.447, 16.39], [2.406, 8.71, 12.359], [9.52, 1.938, 13.281], [7.348, 9.056, 17.72], [5.414, 2.044, 15.88], [2.136, 5.903, 14.486], [10.37, 5.427, 13.745], [6.751, 2.989, 13.786], [10.127, 4.832, 15.469], [4.911, 2.193, 13.896], [3.137, 6.724, 18.185], [1.174, 10.159, 16.255], [10.252, 6.67, 18.304], [4.872, 5.38, 18.349], [8.09, 6.468, 12.815], [10.268, 0.187, 14.094], [7.138, 3.308, 15.965], [6.721, 1.186, 18.228], [3.0, 8.826, 15.817], [3.231, 1.369, 18.23], [4.666, 9.912, 16.271]]}, "structure_after_r2SCAN": {"cell_angstrom": [10.5, 10.5, 29.0], "elements": "O Si Si Si O O O Si O O O Si Si O Si O Si Si Si O Si O O Si O O O Si Si O O O O O Si O O Si O O Si O O O O Si O O Si O O O O Si O Si O O O Si Si O O Si O O O O O O O O O O O O O O O Hf O O O Hf O O O Hf O O Hf O Hf O O O O Hf O O O Hf O O Hf O O Hf Hf Hf O O O Hf O Hf O O O O O Hf Hf Hf Hf O O O Hf Hf O O Hf O O O Hf Hf Hf O Hf O O O O O O Po Po O O Ga O O Ga Po O O O Po O O Po O Po O O", "tags": "00111100000110111001000110100110001110100111110011010100111110001101111012212111111212121221211121122221122121122121221212122111122212221121222111111111111111111111111", "positions_angstrom": [[3.377, 3.662, 5.789], [4.443, 4.417, 6.773], [7.25, 6.57, 9.048], [9.874, 9.898, 15.127], [7.442, 5.088, 9.963], [2.741, 4.728, 12.909], [4.053, 10.207, 8.237], [3.452, 9.07, 7.234], [10.32, 10.194, 5.602], [0.429, 7.787, 6.886], [9.6, 4.135, 7.1], [5.998, 10.094, 12.02], [4.948, 0.351, 9.392], [0.727, 4.237, 5.145], [5.011, 6.238, 14.444], [2.83, 1.172, 11.891], [9.734, 7.488, 10.286], [1.226, 7.245, 8.234], [0.24, 4.218, 8.219], [5.108, 5.884, 12.887], [5.361, 7.169, 6.717], [0.87, 9.965, 8.057], [9.397, 2.346, 5.112], [7.55, 7.698, 11.841], [0.813, 1.117, 9.98], [4.699, 8.564, 6.33], [7.277, 0.411, 11.389], [9.644, 3.925, 5.513], [10.428, 0.563, 8.732], [1.12, 5.201, 15.708], [9.047, 0.079, 9.428], [4.219, 6.012, 6.65], [7.773, 5.666, 7.744], [6.551, 6.678, 5.725], [1.666, 1.978, 11.082], [4.529, 1.872, 9.731], [9.968, 3.839, 9.582], [0.819, 9.331, 6.557], [3.497, 6.669, 14.861], [2.749, 7.837, 8.072], [1.814, 3.294, 5.992], [8.758, 7.354, 9.048], [10.052, 6.111, 11.122], [5.433, 0.395, 13.293], [5.24, 4.892, 15.382], [3.89, 5.393, 11.959], [6.019, 4.172, 6.38], [0.948, 5.666, 8.33], [7.69, 0.83, 9.864], [6.489, 0.39, 8.89], [9.992, 1.498, 7.479], [9.004, 8.407, 11.424], [1.41, 1.772, 5.581], [3.866, 3.353, 9.74], [2.364, 9.515, 6.106], [7.235, 5.285, 6.235], [3.282, 6.742, 11.234], [2.314, 3.2, 10.231], [0.704, 7.886, 9.69], [8.452, 3.9, 10.211], [9.28, 5.474, 12.389], [4.112, 3.984, 8.297], [5.928, 7.349, 8.245], [10.37, 1.303, 5.898], [6.753, 7.31, 10.522], [7.866, 2.425, 9.94], [1.483, 3.366, 7.59], [6.615, 8.742, 12.635], [4.915, 9.96, 10.792], [8.712, 4.0, 11.884], [4.469, 4.382, 10.842], [8.346, 4.826, 5.118], [6.713, 6.411, 17.605], [2.967, 5.07, 21.502], [9.966, -0.181, 21.499], [8.21, 1.198, 19.611], [6.466, 7.597, 21.312], [4.655, 1.217, 19.584], [8.34, 5.444, 15.818], [2.944, 7.869, 19.192], [4.7, 6.477, 19.589], [2.89, 3.981, 17.641], [0.591, 2.517, 12.228], [9.967, 3.596, 22.888], [2.77, 9.164, 17.589], [8.215, 2.302, 23.259], [6.685, 3.63, 17.361], [1.216, 0.933, 21.781], [3.458, 9.084, 13.345], [4.716, 7.555, 23.267], [2.967, 3.594, 22.884], [8.188, 9.014, 19.508], [4.718, 0.932, 21.782], [9.945, 3.948, 17.388], [1.245, 6.467, 19.619], [9.97, 9.178, 17.743], [2.965, 2.343, 21.298], [8.311, -0.072, 17.845], [9.351, 2.816, 14.676], [1.22, 4.742, 23.318], [2.966, -0.184, 21.496], [8.216, 6.188, 21.799], [1.216, 2.302, 23.252], [8.2, 3.692, 19.41], [1.187, 5.22, 17.882], [8.217, 9.999, 23.315], [9.967, 5.072, 21.506], [6.602, 7.849, 19.121], [9.966, 8.852, 22.894], [1.12, -0.093, 17.974], [9.323, 8.358, 15.024], [4.717, 2.301, 23.254], [9.959, 2.347, 21.3], [8.289, 5.126, 18.01], [4.717, 4.741, 23.317], [9.963, 7.86, 19.256], [9.958, 7.599, 21.313], [8.214, 7.556, 23.274], [1.232, 1.234, 19.657], [6.465, 2.345, 21.299], [6.105, 7.322, 14.858], [8.216, 0.935, 21.784], [6.482, 2.398, 19.158], [4.719, 6.184, 21.795], [6.468, 3.594, 22.887], [1.227, 9.014, 19.524], [4.854, 8.965, 18.936], [1.291, 7.453, 13.267], [4.544, 0.034, 17.638], [2.967, 8.85, 22.891], [6.469, 5.07, 21.504], [1.218, 9.997, 23.312], [9.96, 2.579, 19.204], [4.716, 9.997, 23.313], [1.214, 7.556, 23.266], [8.218, 4.743, 23.319], [7.755, 7.439, 15.846], [2.918, 2.559, 19.181], [6.467, 8.85, 22.893], [4.802, 3.7, 19.3], [1.217, 6.185, 21.796], [6.468, -0.183, 21.499], [2.964, 7.595, 21.31], [8.212, 6.431, 19.667], [1.134, 3.763, 19.35], [10.017, 1.227, 17.779], [8.66, 0.216, 15.814], [2.329, 8.389, 11.845], [9.375, 1.803, 12.99], [7.152, 8.787, 17.22], [4.895, 2.029, 15.803], [1.602, 5.72, 13.96], [10.288, 5.18, 13.609], [5.26, 3.012, 13.289], [9.907, 4.44, 15.443], [3.89, 1.625, 13.808], [2.851, 6.546, 17.652], [0.896, 10.091, 15.817], [9.921, 6.466, 17.769], [4.611, 5.189, 17.848], [8.03, 6.436, 12.808], [10.158, 0.037, 13.61], [6.386, 3.212, 15.246], [6.437, 0.894, 17.748], [2.771, 8.685, 15.328], [2.859, 1.2, 17.673], [4.293, 9.932, 15.712]]}, "run_times": ["melt and quench of 2 cells with the learned potential PET-MAD, 64 runs (167 atoms): 2,151 to 11,276 s each on 4 vCPUs (AMD EPYC, Intel Xeon).", "r²SCAN relaxation, 127 runs (167 atoms): 520 to 3,984 s each on 16 vCPUs (AMD EPYC, Intel Xeon).", "HSE06 single point, 4 runs (167 atoms): 663 to 1,108 s each on 16 vCPUs (AMD EPYC, Intel Xeon)."]}